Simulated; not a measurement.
{"formula": "Ba2Cu3O4Cl2", "space_group": "I4/mmm", "property": "relaxed structure and ground state", "method": {"name": "PBE0", "program": "dft", "in_general": "The crystal is relaxed with density functional theory in a plane-wave PAW code, using PBE0, a hybrid functional with a quarter of exact exchange, with spin. DFT starts from a learned potential's guess (PET-MAD or PET-OMat) where that lies near the starting structure, and from the starting structure too where the guess goes far. A few collinear magnetic orders are tried wherever a moment survives, and the relaxation keeps the starting symmetry unless such an order lowers it. All this is at 0 K, for perfectly ordered crystals, without zero-point energy, spin–orbit coupling, a Hubbard U or long-range dispersion forces. Here r²SCAN relaxes each crystal first and searches its magnetic orders. PBE0 then relaxes it again on a coarser k-mesh, and its energy is corrected to the usual mesh by the change that r²SCAN shows between the two. In HSE06, where we tested it, that leaves an error of about 2 meV per atom in an insulator, and up to 20 in a metal. Where both functionals give a crystal no moments and a gap of over 0.15 eV, and r²SCAN shows that the coarser mesh displaces its structure, that is corrected in the same way."}, "caution": "Some of these results are doubtful; see the notes after them.", "structure": {"cell": {"a": 5.507, "c": 14.157}, "sites": [["Ba", "4e", 0, 0, 0.3635], ["Cu", "2a", 0, 0, 0], ["Cu", "4c", 0, 0.5, 0], ["O", "8h", 0.2479, 0.2479, 0], ["Cl", "4d", 0, 0.5, 0.25]], "relaxed_in": "PBE0", "starting_structure": "a measured one from the Crystallography Open Database", "before_relaxation": {"space_group": "I4/mmm", "cell": {"a": 5.517, "c": 13.808}, "sites": [["Ba", "4e", 0, 0, 0.36], ["Cu", "2a", 0, 0, 0], ["Cu", "4c", 0, 0.5, 0], ["O", "8h", 0.25, 0.25, 0], ["Cl", "4d", 0, 0.5, 0.25]]}}, "values": {"volume_Å3_per_atom": 19.52, "density_g_per_cm3": 4.64, "formation_energy_eV_per_atom": -1.704, "band_gap_eV": 2.86, "least_direct_gap_eV": 4.0, "magnetic_order": "ferrimagnetic", "net_spin_moment_μB_per_formula_unit": 1.0, "largest_atomic_spin_moment_μB": 0.72}, "measured": ["Measured at an unlisted temperature: a = 5.517 Å and c = 13.808 Å (Kipka and Müller-Buschbaum, Zeitschrift für anorganische und allgemeine Chemie, 1976; COD 2002172). The relaxed volume is 2.2% larger. In the measured cell, the relaxed fractional coordinates put every atom within 0.05 Å of its measured place."], "notes_on_the_results": {"notes": ["Relaxed Ba₂Cu₃O₄Cl₂: space group I4/mmm, 11 atoms in the primitive cell, 19.52 Å³ per atom, 4.64 g/cm³", "Neighbours: Ba has 4 O at 2.75 Å and 4 Cl at 3.19 Å. Cu1 has 4 O at 1.93 Å [CuO₄ square]. Cu2 has 4 O at 1.95 Å [CuO₄ square]. O has 3 Cu (1 at 1.93 and 2 at 1.95 Å) and 2 Ba at 2.75 Å. Cl has 4 Ba at 3.19 Å. The shortest Cu–Cu distance is 2.75 Å, Ba–Cu 3.36 Å and Ba–Ba 3.86 Å.", "Formation energy: −1.704 eV per atom, from bcc Ba (space group Im-3m), fcc Cu (space group Fm-3m), O₂ molecules and Cl₂ molecules.", "Magnetism: undecided, since the lowest states are too close to rank with confidence. One has opposed spins and no net moment, and the results here are for another, which is ferrimagnetic, with a net moment of 1.00 μB per formula unit (μ₀M = 0.054 T). That doubt is from r²SCAN's search. Spins are opposed in half of the Cu1–Cu2 pairs at 2.75 Å and in all of the Cu2–Cu2 pairs at 3.89 Å. The pairs that O bridges at over 140° are Cu–O–Cu at 3.89 Å (179°), all opposed. The moments within atomic spheres, whose radii are about 0.4 of each atom's shortest bond and so grow with it, are Cu1 0.72, Cu2 ±0.68, O 0.07 μB. r²SCAN searched the magnetic orders from 13 collinear starts, and its best with opposed spins was then relaxed in PBE0, as were parallel spins. In PBE0 it lies 1073 meV per magnetic atom below them. Only one of the two has a gap, so they may differ in the state of their orbitals and not just in the coupling of their spins. Their moments differ in size, with 0.14 μB on an atom of Cu for parallel spins and 0.68 for opposed, so they may differ in their spin state too. So that difference isn't given as the energy between orders. In r²SCAN itself, the best order with opposed spins lies 44 meV per Cu below parallel spins.", "r²SCAN had relaxed the crystal to 19.42 Å³ per atom.", "The first relaxation, in r²SCAN, ended with no gap, so PBE0 was also started from the starting structure. That start ended within 4 meV per atom of the first, which is too near to rank them on these k-meshes. The first one's result is given.", "Band gap (PBE0): 2.86 eV, indirect, from the zone-boundary point k = (0, 0, 1) to the zone-boundary point k = (0.5, 0.5, 0.5). Both edges belong to the majority spin. The least direct gap within one spin is 4.00 eV, at the zone-boundary point k = (0.5, 0, 0.5). Here k is in the reciprocal axes of the conventional cell. On this structure r²SCAN has no gap."]}, "run_times": {"this_calculation": ["r²SCAN single point, 25 runs: from 6 s (11 atoms, 100 k-points, light settings) to 64 s (22 atoms, 64 k-points, spin-polarised, light settings) on 4 vCPUs, summing to 11 min.", "r²SCAN single point, 19 runs (spin-polarised): from 8 s (22 atoms, 64 k-points, light settings) to 60 s (22 atoms, 256 k-points) on 16 vCPUs, summing to 6.5 min.", "r²SCAN relaxation, 3 runs (spin-polarised): from 13 s (11 atoms, 200 k-points, 6 steps) to 28 s (22 atoms, 100 k-points, 5 steps) on 16 vCPUs, summing to 58 s.", "r²SCAN+U single point, 24 runs: from 6 s (11 atoms, 32 k-points, spin-polarised, light settings) to 2.8 min (22 atoms, 64 k-points, spin-polarised, light settings) on 4 vCPUs, summing to 21 min.", "r²SCAN+U single point, 9 runs (spin-polarised): from 11 s (11 atoms, 512 k-points) to 42 s (11 atoms, 400 k-points) on 16 vCPUs, summing to 3.5 min.", "r²SCAN+U search for the lowest filling of the orbitals, 4 runs (11 atoms, 16 k-points, spin-polarised, light settings): 20 s to 3.3 min each on 4 vCPUs, summing to 5.0 min.", "PBE0 single point, 4 runs (11 atoms, 75 k-points, spin-polarised): 38 to 78 s each on 16 vCPUs, summing to 4.0 min.", "PBEsol+U single point, 8 runs (11 atoms, 16 k-points, spin-polarised): 10 to 20 s each on 4 vCPUs (Intel Xeon), summing to 1.8 min.", "PBEsol+U search for the lowest filling of the orbitals, 4 runs (11 atoms, 16 k-points, spin-polarised, light settings): 20 s to 5.9 min each on 4 vCPUs (Intel Xeon), summing to 11 min.", "PBE0 single point, 5 runs (11 atoms, 75 k-points, spin-polarised): 91 s to 3.4 min each on 16 vCPUs, summing to 11 min.", "PBE0 relaxation, 3 runs (11 atoms, 75 k-points, spin-polarised): from 1.9 min (5 steps) to 2.8 min (4 steps) on 16 vCPUs, summing to 7.3 min.", "PBE0 relaxation (11 atoms, 75 k-points, spin-polarised, 5 steps): 5.2 min on 16 vCPUs (AMD EPYC).", "r²SCAN single point with band energies, 4 runs (11 atoms, 400 k-points, spin-polarised): from 13 s (bands at 9 k-points) to 25 s (bands at 15 k-points) on 16 vCPUs, summing to 77 s.", "PBE0 single point with band energies (11 atoms, 75 k-points, bands at 5 k-points, spin-polarised): 2.0 min on 16 vCPUs (Intel Xeon).", "Together these used 14 vCPU-hours."]}}